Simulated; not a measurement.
{"formula": "NdPS", "space_group": "Pnma", "property": "point defect", "of": {"defect": "Nd vacancy", "site": ["Nd", "4c", 0.0164, 0.25, 0.148]}, "method": {"name": "r²SCAN supercell at one k-point, searched from several starting structures in PBEsol, corrected for its size, and set against HSE06's band edges", "program": "VASP 6.6.1, with our DFT code for the band edges and the permittivity, and pydefect 0.10.1 for the correction"}, "notes": ["Two or more of the vacancy's holes can bond the anions around it in many ways, and the search began from few of those. In our tests on cations' vacancies a wider one lowered some states by over 1 eV, and changed the stable charges of 25 of 38, mostly by adding a positive one low in the gap. So at the charges that hold that many holes the energy may be too high, and a stable charge or a level may be missing or wrong.", "The remaining notes are on the crystal's structure and ground state.", "Nd is calculated as trivalent, with its 4f electrons held in the core, so their moment and levels are left out. Its PAW file is pslibrary's, regenerated with an added f projector that was set by agreement with VASP."], "caution": "Some of these results are doubtful; see the notes after them.", "structure": {"cell": {"a": 5.586, "b": 5.517, "c": 17.196}, "sites": [["Nd", "4c", 0.0164, 0.25, 0.148], ["Nd", "4c", 0.483, 0.25, 0.8626], ["P", "8d", 0.1949, 0.5451, 0.9972], ["S", "4c", 0.0124, 0.25, 0.3175], ["S", "4c", 0.4844, 0.25, 0.6894]], "relaxed_in": "r²SCAN", "starting_structure": "a calculated one from the Materials Project"}, "values": {"host_band_gap_eV": 0.76, "stable_charges": [0, -1], "further_charges_may_be_stable": true, "transition_levels": [{"charges": "0/-1", "above_valence_band_eV": null, "below_conduction_band_eV": null}], "formation_energy_with_fermi_level_at_valence_band_top_eV": {"0": null, "-1": 3.17, "-2": 3.94, "-3": 4.9}, "formation_energy_with_fermi_level_in_mid_gap_eV": 2.79, "growth_for_these_energies": {"favours_the_defect": "most", "chemical_potentials_from_elements_at_0_K_eV": {"Nd": -4.33}, "in_equilibrium_with": ["elemental P", "solid Nd₂S₃ from the Materials Project"]}, "opposite_growth": {"chemical_potentials_from_elements_at_0_K_eV": {"Nd": -3.26}, "in_equilibrium_with": ["solid Nd₂S₃ from the Materials Project", "solid Nd₆P₅S from Alexandria"], "adds_to_formation_energy_eV": 1.07}}, "ground_state": {"method": "r²SCAN", "program": "our DFT code", "energy_above_hull_meV_per_atom": 0, "magnetic_order_without_4f_moments": "none"}, "notes_on_the_results": {"notes": ["Charges from +3 to −3 were calculated, in a supercell of 96 atoms whose images lie 11.2 Å apart. There, at one mean-value k-point, away from Γ, VASP relaxed 14 defect structures with PBEsol, and then, with r²SCAN, the best at each charge that the defect held. A relaxation stops, often at its first step in the second functional, once it is predicted to gain under 4 meV more in the first or 8 meV in the second, and that gain is counted. One that runs out of steps may have up to 50 meV left. The size correction (after Kumagai and Oba) uses a static permittivity of 15.6 to 17.6 by axis. Of two sites it is on the one that is lowest at a charge of +1, by 0.20 eV in PBEsol. Its other charges were started only there, and on another site its levels may differ.", "Aligned by the mean electrostatic potential, HSE06's valence-band top lies 0.26 eV below r²SCAN's, and its conduction-band bottom level with r²SCAN's, whose gap is 0.50 eV with the supercell's settings. The 4f electrons of Nd are held in the core, so any band edge, level or trapping that they would bring is left out. Unless it is said below, a deep level stays put while those edges move, so its depth changes by that edge's shift.", "The level (0/−1) isn't settled: at a charge of 0, the search for a trapped hole found only one that has at most a quarter of its orbital on any one atom, and whose depth this method can't give. It isn't known whether the defect can turn positive.", "At a charge of −1, its 5 nearest S (at first 2.83 to 2.91 Å away) move about 0.05 Å outwards, and its 4 nearest P (at first 2.98 to 3.22 Å away) move by up to 0.2 Å outwards and 0.6 Å inwards.", "At a charge of −3 it or the atoms near it can rearrange, but the best such structure that was found misses being stable by 0.20 eV where it comes nearest: its 5 nearest S (at first 2.83 to 2.91 Å away) move about 0.05 Å outwards, and its 4 nearest P (at first 2.98 to 3.22 Å away) move by under 0.05 Å on average.", "These further numbers aren't settled. At a charge of 0 the search for a trapped hole found one that is bound by 0.01 eV, but only 12% of it lies on its leading atom. The distortion that traps the hole costs 0.56 eV, so that its light would peak at 0.19 eV.", "These numbers aren't settled, and are only for information. With the Fermi level at the valence-band top, the formation energy came out at 3.09 eV or less at a charge of 0. A bound isn't a run's energy, but that of the next charge with a weakly bound carrier added.", "The remaining notes are on the crystal's structure and ground state.", "Learned potentials relaxed some other structures of this formula and put them higher, and DFT didn't calculate them, so one may still be lower.", "In r²SCAN, a gap as narrow as this crystal's is often half the real one, or less."], "on_the_method": {"known_error": "This sort of defect wasn't checked systematically, but donors' levels deeper than 0.1 eV were 0.4 eV from measured ones on average, and anion vacancies' 0.6 eV; formation energies were 0.5 eV off for Schottky and Frenkel pairs, nearly all in halides, and a like calculation of neutral oxygen vacancies was 0.8 eV off."}}, "run_times": {"this_property": ["Our DFT code, r²SCAN single point (24 atoms, 18 k-points): 12 s on 4 vCPUs (AMD EPYC).", "Our DFT code, HSE06 single point with band energies (24 atoms, 36 k-points, bands at 5 k-points): 7.1 min on 32 vCPUs (AMD EPYC).", "Our DFT code, r²SCAN single point with band energies (24 atoms, 36 k-points, bands at 4 k-points): 25 s on 4 vCPUs (AMD EPYC).", "Our DFT code, r²SCAN DFPT Γ-point phonons, permittivity and Born charges with their ground state (24 atoms, 50 k-points, 6×6×6 k-mesh for the field's response in a reduced basis): 22 min on 16 vCPUs (AMD EPYC).", "pydefect, finite-size charge corrections, 28 runs: 2 to 4 s each on 4 vCPUs (AMD EPYC), summing to 70 s.", "Its runs, timed or not, include those on the perfect crystal, and any on an element, but not those behind its hull of competing phases."]}}